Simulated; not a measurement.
{"formula": "La2CdO2S2", "space_group": "P4_2/nmc", "property": "effective masses", "method": {"name": "r²SCAN without spin–orbit coupling or phonons, as the bare bands' conductivity masses, averaged over each edge's carriers at 300 K", "program": "The DFT code and BoltzTraP2 26.3.1", "known_error": "In our tests against HSE06 with spin–orbit coupling, r²SCAN's mean masses were 8% off for the electrons of 12 semiconductors and 13% off for the holes of nine, which were mostly too light."}, "notes": ["A carrier's mass is the harmonic mean over directions.", "The distance to the next band is the least at one k-point, among the states within 0.1 eV of the edge.", "The remaining notes are on the crystal's structure and ground state.", "The gap in r²SCAN is typically 20 to 30% too narrow, by our tests."], "values": {"electron_mass_mₑ": 0.51, "electron_masses_by_direction_mₑ": {"in the ab plane": 0.4, "along c": 1.0}, "electron_density_of_states_mass_mₑ": 0.5, "effective_density_of_conduction_states_at_300_K_per_cm3": 8.8e+18, "conduction_bottom_at": "Γ", "distance_to_the_next_conduction_band_eV": 0.01, "hole_mass_mₑ": 1.3, "hole_masses_by_direction_mₑ": {"in the ab plane": 0.98, "along c": 3.6}, "hole_density_of_states_mass_mₑ": 2.4, "effective_density_of_valence_states_at_300_K_per_cm3": 9.2e+19, "valence_top_at": "Γ", "distance_to_the_next_valence_band_eV": 0.0}, "structure": {"origin_choice": 2, "cell": {"a": 4.002, "c": 18.142}, "sites": [["La", "4d", 0.25, 0.25, 0.0693], ["Cd", "2a", 0.75, 0.25, 0.75], ["O", "4c", 0.75, 0.25, 0.5011], ["S", "4d", 0.25, 0.25, 0.3396]], "relaxed_in": "r²SCAN", "starting_structure": "a calculated one, made by putting other elements into a structure from the Materials Project or the Crystallography Open Database and relaxing it with the learned potential PET-OMat"}, "ground_state": {"method": "r²SCAN", "program": "dft", "energy_above_hull_meV_per_atom": 26, "magnetic_order": "none"}, "notes_on_the_results": {"notes": ["Two bands meet at the valence top, to within 5 meV."]}, "run_times": {"this_property": ["r²SCAN single point with band energies, 2 runs (14 atoms, 32 k-points): 15 s (bands at 33 k-points) and 21 s (bands at 53 k-points) on 4 vCPUs (Intel Xeon).", "r²SCAN single point with band energies, 4 runs (14 atoms, 32 k-points): from 10 s (bands at 77 k-points) to 29 s (bands at 320 k-points) on 16 vCPUs (Intel Xeon), summing to 80 s.", "BoltzTraP2, band interpolation and Boltzmann transport (14 atoms, 8 bands, 261 irreducible k-points): 10 s on 4 vCPUs (AMD EPYC).", "Together these used 24 vCPU-minutes."]}}